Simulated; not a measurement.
{"material": "amorphous SiO₂/largely crystalline HfO₂ with an oxide layer of 50% Ce and 50% Sn", "family": "dipole layers between amorphous silica and largely crystalline hafnia", "design": {"dopant": "Sn", "codopant": "Ce", "share": 50}, "added_cations_1e14_per_cm2": {"Ce": 3.63, "Sn": 3.63}, "method": "Learned potentials made this structure. NEP89 quenched the two films, and PET-MAD relaxed them, and then, with every mass set to 25 u, melted the middle of the stack at 5000 K, held it at 3200 K for 4.5 ps, cooled it to 1400 K in 9 ps and then to 100 K, and relaxed it. r²SCAN at 500 eV (PAW, Γ point, dipole correction) then relaxed it for up to 12 steps, towards 0.12 eV/Å. Atoms tagged 0 stayed where the potentials put them, and those tagged 2 moved as one body. The undoped stacks' and crystalline oxides' values were calculated beforehand in the DFT code, with the same PAW files. A threshold shift is the vacuum step of a blank, which is the same stack with a layer of HfO₂, less this stack's.", "check_against_measurements": "This method missed its check: for six elements, differences between mean shifts were 0.32 V off, where 0.25 was allowed and predicting no change gives 0.44. That supports a large change's direction, and not its size. The other quantities are unchecked. No measured shift was compared for Ce. No measured shift was compared for Sn.", "limits": "There is no silicon channel, gate metal or fixed charge, and the layer was put at the interface by hand. The potentials have no explicit long-range electrostatics. PET-MAD's energies favour large dipoles more than r²SCAN's do, so it probably exaggerates differences between layers. The slab's free faces can set its gap. The melt's height is fixed by an assumed volume for each oxide, which the added thickness mostly repeats.", "note": "This is one small glass. Its step scatters from glass to glass by 0.6 to 1.2 V, depending on the layer, so only the mean of many is a prediction. A state's shares are as the DFT code divides it among the atoms, and another division would give other shares.", "zero_of_the_shifts": "The blank only adds HfO₂ to HfO₂, which should shift nothing, yet its vacuum step lies 0.26 ± 0.05 V from that of the stack with no layer, for an unknown cause. So the zero of these shifts is unsure by about that much, and those from the blank were mostly more negative than the measured ones.", "threshold_shift_of_all_cells_V": {"mean": -0.331, "standard_error": 0.055, "cells": 119, "mean_from_the_stack_with_no_layer": -0.073}, "r2SCAN": {"vacuum_step_hafnia_less_silica_eV": -1.151, "slab_gap_eV": 1.357, "highest_filled_state_shares": {"O": 0.9, "Si": 0.0, "Hf": 0.02, "Ce": 0.08, "Sn": 0.01}, "lowest_empty_state_shares": {"O": 0.05, "Si": 0.0, "Hf": 0.0, "Ce": 0.95, "Sn": 0.0}, "threshold_shift_V": -0.342, "largest_force_left_eV_per_angstrom": 0.054, "dopants": {"Ce": {"effective_coordination_number": 4.72, "oxygen_bond_angstrom": 2.199, "share_of_its_oxygens_on_Si": 0.11, "share_of_its_oxygens_on_Hf": 0.72}, "Sn": {"effective_coordination_number": 5.24, "oxygen_bond_angstrom": 2.06, "share_of_its_oxygens_on_Si": 0.0, "share_of_its_oxygens_on_Hf": 0.95}}, "Si_O_Si_bridges": 47, "oxygens_on_one_Si": 2, "O_O_bonds": 0}, "HSE06_on_that_structure": {"vacuum_step_hafnia_less_silica_eV": -1.236, "slab_gap_eV": 2.668}, "structure_from_the_learned_potentials": {"cell_angstrom": [10.5, 10.5, 30.0], "elements": "O Si Si O O Si Si O O Si O O Si O O O O O Si O O O O O O O O O Si O O Si O O O Si Si O O O Si O O O Si O O Si O O Si Si Si O Si O O O O Si O O Si Si Si O Si Si O O O O Hf Hf O Hf Hf O O O Hf Hf O O O O O O O O O O Hf O O O Hf Hf Hf O O O O O O Hf O Hf O O O O O O O O O Hf Hf Hf O O O Hf O O O Hf O O Hf Hf Hf O O Hf O O Hf O O Hf O Hf Ce Sn O O O O Ce Sn O Sn O Sn O O O O Ce Ce O O O O O O", "tags": "100010111110100100110000101010101110111100001000010111000110101000100110121112112212122212122221121221112221121211222221211111121211212222111122111111111111111111111111", "positions_angstrom": [[10.234, 0.025, 10.239], [2.773, 7.508, 6.327], [5.548, 6.995, 7.131], [3.584, 1.217, 8.072], [2.823, 2.594, 12.878], [3.217, 6.475, 8.837], [10.446, 4.979, 10.809], [6.402, 9.631, 17.51], [4.39, 10.055, 10.147], [4.583, 9.701, 11.752], [8.309, 2.516, 9.459], [2.497, 7.604, 7.926], [2.413, 1.253, 12.129], [8.548, 8.969, 6.169], [0.393, 4.509, 6.906], [10.41, 8.857, 12.368], [6.854, 7.806, 7.643], [10.115, 5.268, 9.268], [3.926, 1.045, 9.639], [4.334, 6.893, 14.44], [9.142, 8.653, 8.739], [6.147, 5.694, 6.369], [2.276, 0.732, 5.94], [8.913, 0.657, 7.706], [1.409, 4.315, 11.008], [10.33, 0.14, 5.562], [0.852, 0.855, 12.44], [8.212, 4.478, 7.613], [10.188, 10.39, 11.876], [4.796, 1.503, 5.79], [9.218, 4.104, 11.434], [2.027, 4.667, 6.859], [2.822, 6.494, 10.391], [8.696, 0.165, 12.386], [5.166, 2.052, 10.009], [0.05, 9.358, 9.16], [5.377, 3.646, 9.792], [2.606, 1.424, 10.501], [4.532, 8.11, 12.095], [2.097, 7.698, 12.718], [6.69, 4.342, 7.07], [7.545, 0.778, 5.446], [4.416, 7.71, 6.175], [2.776, 3.269, 6.45], [7.325, 0.56, 11.638], [5.593, 3.934, 8.212], [2.401, 5.958, 5.891], [9.656, 5.201, 7.721], [9.346, 6.672, 7.11], [7.335, 2.174, 11.872], [8.824, 0.057, 6.174], [2.863, 5.018, 11.145], [0.886, 7.801, 11.635], [0.954, 8.31, 10.082], [1.202, 10.078, 6.267], [2.55, 5.073, 8.347], [4.798, 6.534, 8.491], [0.026, 6.376, 11.674], [4.039, 4.254, 10.402], [6.364, 1.635, 6.203], [6.684, 4.264, 10.527], [6.475, 1.238, 7.785], [7.924, 3.277, 10.859], [3.366, 1.736, 6.556], [7.773, 1.135, 8.768], [0.888, 9.844, 7.857], [3.609, 7.103, 13.021], [8.456, 7.984, 7.435], [6.737, 3.186, 5.958], [3.307, 5.497, 12.617], [7.41, 0.195, 10.034], [1.851, 8.677, 5.674], [3.022, 5.926, 19.138], [4.577, 2.231, 24.128], [4.228, 9.643, 15.937], [9.268, 6.115, 19.089], [6.086, 0.654, 18.883], [2.826, 1.083, 24.553], [1.152, 1.877, 18.378], [4.92, 7.305, 19.006], [2.824, 10.148, 23.025], [6.329, 10.147, 23.024], [10.232, 5.957, 17.217], [4.576, 3.484, 22.547], [4.259, 9.867, 18.815], [6.329, 8.774, 24.494], [9.827, 8.773, 24.505], [8.088, 8.736, 22.542], [7.972, 4.49, 18.608], [2.824, 6.335, 24.554], [6.282, 9.719, 20.688], [4.577, 0.759, 22.738], [9.824, 4.893, 23.03], [8.076, 6.012, 22.734], [6.328, 1.082, 24.552], [2.617, 2.184, 20.602], [8.179, 8.936, 20.208], [4.576, 7.482, 24.125], [8.046, 8.844, 16.403], [1.068, 8.736, 22.542], [8.079, 3.486, 22.545], [9.925, 9.626, 20.885], [6.427, 7.398, 16.311], [8.14, 0.251, 19.109], [1.076, 0.763, 22.736], [2.823, 4.895, 23.032], [4.575, 6.009, 22.739], [1.205, 8.633, 20.494], [6.267, 4.574, 20.975], [6.328, 3.524, 24.5], [8.87, 8.09, 18.279], [8.079, 0.762, 22.733], [0.556, 7.128, 19.406], [1.443, 4.588, 18.759], [1.075, 3.484, 22.549], [2.822, 8.775, 24.493], [6.326, 6.334, 24.552], [8.079, 2.229, 24.127], [6.326, 4.896, 23.029], [6.239, 5.937, 14.798], [4.578, 8.734, 22.542], [9.788, 10.119, 16.935], [2.872, 7.385, 20.612], [4.558, 3.37, 20.344], [5.655, 4.579, 13.462], [6.478, 2.182, 20.195], [9.778, 4.796, 20.774], [8.078, 7.482, 24.125], [6.564, 1.742, 17.138], [9.822, 3.521, 24.503], [7.936, 3.53, 20.448], [1.022, 3.385, 20.304], [1.073, 7.482, 24.126], [2.815, 4.69, 20.923], [9.823, 6.33, 24.554], [9.827, 10.144, 23.027], [9.826, 1.078, 24.554], [1.074, 6.01, 22.738], [4.468, 8.625, 20.427], [2.817, 7.226, 17.418], [8.093, 4.911, 15.404], [5.759, 0.401, 15.685], [2.826, 3.524, 24.504], [1.076, 2.229, 24.131], [0.758, 4.02, 16.602], [4.718, 8.187, 17.173], [6.032, 10.295, 12.218], [0.501, 4.959, 14.61], [3.383, 10.479, 12.526], [7.641, 6.839, 13.656], [9.471, 6.138, 14.126], [2.705, 0.754, 19.157], [5.67, 4.421, 16.134], [7.387, 3.624, 16.814], [7.346, 10.034, 15.02], [9.714, 1.155, 18.227], [2.842, 9.952, 20.915], [1.423, 9.675, 18.751], [9.255, 2.683, 16.949], [9.682, 2.363, 19.963], [0.592, 8.113, 17.179], [4.109, 3.585, 14.364], [2.551, 3.527, 15.979], [8.005, 7.001, 20.306], [4.407, 4.617, 18.876], [5.13, 1.786, 14.523], [9.665, 7.93, 15.518], [4.379, 1.847, 18.86]]}, "structure_after_r2SCAN": {"cell_angstrom": [10.5, 10.5, 30.0], "elements": "O Si Si O O Si Si O O Si O O Si O O O O O Si O O O O O O O O O Si O O Si O O O Si Si O O O Si O O O Si O O Si O O Si Si Si O Si O O O O Si O O Si Si Si O Si Si O O O O Hf Hf O Hf Hf O O O Hf Hf O O O O O O O O O O Hf O O O Hf Hf Hf O O O O O O Hf O Hf O O O O O O O O O Hf Hf Hf O O O Hf O O O Hf O O Hf Hf Hf O O Hf O O Hf O O Hf O Hf Ce Sn O O O O Ce Sn O Sn O Sn O O O O Ce Ce O O O O O O", "tags": "100010111110100100110000101010101110111100001000010111000110101000100110121112112212122212122221121221112221121211222221211111121211212222111122111111111111111111111111", "positions_angstrom": [[10.25, 0.043, 10.225], [2.773, 7.508, 6.327], [5.548, 6.995, 7.131], [3.584, 1.217, 8.072], [2.774, 2.697, 12.877], [3.217, 6.475, 8.837], [10.425, 4.994, 10.815], [6.315, 10.018, 17.506], [4.357, 10.097, 10.144], [4.559, 9.765, 11.746], [8.307, 2.517, 9.451], [2.497, 7.604, 7.926], [2.406, 1.34, 12.137], [8.548, 8.969, 6.169], [0.393, 4.509, 6.906], [10.34, 8.876, 12.327], [6.854, 7.806, 7.643], [10.115, 5.268, 9.268], [3.904, 1.088, 9.644], [4.191, 7.084, 14.465], [9.142, 8.653, 8.739], [6.147, 5.694, 6.369], [2.276, 0.732, 5.94], [8.913, 0.657, 7.706], [1.395, 4.353, 11.013], [10.33, 0.14, 5.562], [0.857, 0.872, 12.442], [8.212, 4.478, 7.613], [10.183, 10.433, 11.862], [4.796, 1.503, 5.79], [9.217, 4.092, 11.418], [2.027, 4.667, 6.859], [2.805, 6.519, 10.383], [8.698, 0.218, 12.373], [5.146, 2.088, 10.016], [0.05, 9.358, 9.16], [5.368, 3.678, 9.798], [2.59, 1.493, 10.503], [4.467, 8.174, 12.068], [2.021, 7.784, 12.705], [6.69, 4.342, 7.07], [7.545, 0.778, 5.446], [4.416, 7.71, 6.175], [2.776, 3.269, 6.45], [7.314, 0.581, 11.634], [5.593, 3.934, 8.212], [2.401, 5.958, 5.891], [9.656, 5.201, 7.721], [9.346, 6.672, 7.11], [7.31, 2.196, 11.857], [8.824, 0.057, 6.174], [2.846, 5.057, 11.157], [0.83, 7.824, 11.607], [0.949, 8.312, 10.064], [1.202, 10.078, 6.267], [2.55, 5.073, 8.347], [4.798, 6.534, 8.491], [-0.028, 6.406, 11.661], [4.053, 4.308, 10.448], [6.364, 1.635, 6.203], [6.691, 4.284, 10.513], [6.475, 1.238, 7.785], [7.918, 3.286, 10.844], [3.366, 1.736, 6.556], [7.773, 1.135, 8.768], [0.888, 9.844, 7.857], [3.531, 7.208, 13.013], [8.456, 7.984, 7.435], [6.737, 3.186, 5.958], [3.227, 5.597, 12.628], [7.408, 0.2, 10.035], [1.851, 8.677, 5.674], [2.828, 6.369, 19.132], [4.45, 2.674, 24.097], [4.17, 10.014, 15.894], [9.244, 6.523, 19.03], [5.987, 1.077, 18.863], [2.699, 1.526, 24.521], [1.039, 2.297, 18.378], [4.838, 7.744, 18.998], [2.697, 10.591, 22.994], [6.202, 10.59, 22.992], [10.195, 6.425, 17.13], [4.449, 3.927, 22.515], [4.143, 10.302, 18.781], [6.202, 9.217, 24.462], [9.7, 9.216, 24.473], [7.96, 9.179, 22.511], [7.926, 4.914, 18.56], [2.697, 6.778, 24.522], [6.165, 10.144, 20.66], [4.45, 1.202, 22.706], [9.697, 5.336, 22.998], [7.949, 6.455, 22.702], [6.2, 1.525, 24.52], [2.507, 2.626, 20.578], [8.063, 9.338, 20.189], [4.449, 7.924, 24.094], [7.951, 9.198, 16.371], [0.941, 9.178, 22.511], [7.952, 3.929, 22.514], [9.805, 10.043, 20.842], [6.326, 7.778, 16.282], [8.036, 0.655, 19.098], [0.948, 1.206, 22.705], [2.696, 5.338, 23.0], [4.448, 6.452, 22.708], [1.089, 9.077, 20.462], [6.147, 5.028, 20.928], [6.201, 3.966, 24.468], [8.806, 8.48, 18.232], [7.951, 1.205, 22.702], [0.527, 7.542, 19.356], [1.262, 5.01, 18.728], [0.948, 3.927, 22.518], [2.695, 9.218, 24.462], [6.199, 6.777, 24.521], [7.951, 2.672, 24.096], [6.199, 5.339, 22.997], [6.164, 6.256, 14.793], [4.45, 9.177, 22.511], [9.69, 10.514, 16.923], [2.762, 7.838, 20.594], [4.444, 3.83, 20.301], [5.589, 4.907, 13.472], [6.389, 2.636, 20.137], [9.681, 5.223, 20.751], [7.951, 7.924, 24.093], [6.456, 2.133, 17.113], [9.695, 3.964, 24.472], [7.823, 3.984, 20.42], [0.893, 3.804, 20.287], [0.946, 7.926, 24.095], [2.668, 5.14, 20.891], [9.696, 6.773, 24.523], [9.7, 10.586, 22.996], [9.699, 1.521, 24.523], [0.947, 6.453, 22.707], [4.354, 9.061, 20.399], [2.714, 7.667, 17.4], [8.053, 5.262, 15.396], [5.703, 0.777, 15.659], [2.699, 3.967, 24.473], [0.948, 2.672, 24.1], [0.672, 4.358, 16.551], [4.639, 8.586, 17.164], [6.02, 10.32, 12.21], [0.476, 5.298, 14.618], [3.39, 10.574, 12.532], [7.568, 7.196, 13.689], [9.419, 6.539, 14.156], [2.603, 1.192, 19.14], [5.62, 4.767, 16.147], [7.336, 3.989, 16.797], [7.291, 10.422, 15.008], [9.626, 1.53, 18.236], [2.72, 10.4, 20.882], [1.3, 10.121, 18.732], [9.16, 3.029, 16.94], [9.561, 2.777, 19.953], [0.52, 8.551, 17.126], [4.024, 3.854, 14.351], [2.483, 3.806, 16.013], [7.998, 7.402, 20.276], [4.218, 5.063, 18.837], [5.122, 2.104, 14.426], [9.591, 8.375, 15.46], [4.282, 2.279, 18.859]]}, "run_times": ["melt and quench of 2 cells with the learned potential PET-MAD, 64 runs (168 atoms): 2,200 to 5,643 s each on 4 vCPUs (AMD EPYC, Intel Xeon).", "r²SCAN relaxation, 127 runs (168 atoms): 482 to 7,716 s each on 16 vCPUs (AMD EPYC, Intel Xeon).", "HSE06 single point, 4 runs (168 atoms): 494 to 1,278 s each on 16 vCPUs (AMD EPYC, Intel Xeon)."]}